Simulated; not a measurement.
{"formula": "La2ZnRuO6", "space_group": "R-3", "property": "orbital make-up of the electronic states", "method": {"name": "r²SCAN, with Löwdin's projections of the states", "program": "our DFT code", "known_error": "In our tests on 61 crystals, our DFT code and VASP agreed within 0.05 eV on a centre and 1 point on a share nine times in ten, but another choice of orbitals often changes a share by 10 to 60% of itself, and typically moves a centre by 0.1 eV, or by 0.3 for an early metal's d and 0.7 for a metal's p."}, "notes": ["Our DFT code projects the states on free atoms' orbitals, made orthogonal by Löwdin's method, and our own script averages over energy, so counts and shares are approximate.", "A shell's centre is the mean energy of the middle 80% of its filled states, over all its element's atoms, and its marks are the means around their 10% and 90% points. Its count includes its share of the bonds, so a formally empty shell has one too.", "What a shell has below the lowest energy that is counted, as in the 2s bands of N, O and F, is left out, so its count can be short.", "In our tests against measurement (in arXiv:1505.05245 and arXiv:2007.11150), r²SCAN put the d states of Zn and Cd 1.6 to 3.2 eV too high.", "Energies are from the valence-band top, and states are counted down to −12 eV, or −17 for Zn 3d. A shell may have gaps between its marks, so its centre is a mean and needn't be a level. Weight in a distant band can pull a mark far out, and the centre too.", "The shares of the highest filled and the lowest empty state are means over any states that are degenerate with them. Those within 0.3 eV can differ, since a flatter band nearby can outweigh that state.", "The rest of the states lies in shells that aren't named, such as most elements' outer s, or in no orbital, as between the atoms. Most metals' empty p shells aren't projected on, so their neighbours' counts and shares take in part of that weight.", "The d shell of La is wide enough to take in part of the neighbours' states, so its weight in the filled states can be too high.", "The f shell of La is empty in the free atom, so its count is mixed in from other states, and its weight in the filled states depends much on the projection.", "The remaining notes are on the crystal's structure and ground state.", "r²SCAN can choose the wrong magnetic order, or give one to a crystal that really has none."], "caution": "The crystal's structure or ground state is in some doubt; see the notes after the results.", "structure": {"cell": {"a": 5.707, "c": 13.172}, "sites": [["La", "6c", 0, 0, 0.2519], ["Zn", "3a", 0, 0, 0], ["Ru", "3b", 0, 0, 0.5], ["O", "18f", 0.0057, 0.4224, 0.2482]], "relaxed_in": "r²SCAN", "starting_structure": "a calculated one from the Alexandria database"}, "values": {"filled_shells": {"La 5d": {"electrons_per_atom": 1.2, "centre_eV": -4.39, "lower_mark_eV": -6.6, "upper_mark_eV": -2.1}, "La 4f": {"electrons_per_atom": 0.2, "centre_eV": -3.43, "lower_mark_eV": -5.8, "upper_mark_eV": -1.3}, "Zn 3d": {"electrons_per_atom": 9.9, "centre_eV": -6.02, "lower_mark_eV": -7.0, "upper_mark_eV": -3.5}, "Ru 4d": {"electrons_per_atom": 5.9, "centre_eV": -3.87, "lower_mark_eV": -6.9, "upper_mark_eV": -0.4}, "O 2p": {"electrons_per_atom": 4.9, "centre_eV": -3.99, "lower_mark_eV": -6.6, "upper_mark_eV": -2.1}}, "shares_within_0.3_eV_of_the_valence_band_top_percent": {"Ru 4d": 62, "O 2p": 29, "La 5d": 4, "La 4f": 2, "the rest": 2}, "shares_within_0.3_eV_of_the_conduction_band_bottom_percent": {"Ru 4d": 68, "O 2p": 23, "La 5d": 4, "La 4f": 2, "the rest": 3}, "shares_of_the_highest_filled_state_percent": {"Ru 4d": 62, "O 2p": 30, "La 5d": 3, "La 4f": 1, "the rest": 4}, "shares_of_the_lowest_empty_state_percent": {"Ru 4d": 73, "O 2p": 18, "La 5d": 4, "La 4f": 2, "the rest": 3}, "other_spins_edge_below_the_valence_band_top_eV": 0.44, "other_spins_edge_above_the_conduction_band_bottom_eV": 1.54, "top_and_bottom_have_opposite_spins": false}, "ground_state": {"method": "r²SCAN", "program": "our DFT code", "energy_above_hull_meV_per_atom": 11, "magnetic_order": "ferromagnetic"}, "notes_on_the_results": {"notes": ["The remaining notes are on the crystal's structure and ground state.", "Without a U, the gap in r²SCAN of a compound with moments on an open d shell can be several times too narrow.", "The ground state leaves out spin–orbit coupling, which is strong on Ru, and can change or remove the moments, and with them the order and any gap."]}, "run_times": {"this_property": ["Our DFT code, r²SCAN single point with density of states (10 atoms, 7×7×7 k-mesh, 12×12×12 k-mesh for the density of states, spin-polarised): 34 s on 16 vCPUs (AMD EPYC)."]}}